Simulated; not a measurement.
{"material": "amorphous SiO₂/largely crystalline HfO₂ with an oxide layer of 75% Zr and 25% Al", "family": "dipole layers between amorphous silica and largely crystalline hafnia", "design": {"dopant": "Zr", "codopant": "Al", "share": 25}, "added_cations_1e14_per_cm2": {"Al": 1.81, "Zr": 5.44}, "method": "Learned potentials made this structure. NEP89 quenched the two films, and PET-MAD relaxed them, and then, with every mass set to 25 u, melted the middle of the stack at 5000 K, held it at 3200 K for 4.5 ps, cooled it to 1400 K in 9 ps and then to 100 K, and relaxed it. r²SCAN at 500 eV (PAW, Γ point, dipole correction) then relaxed it for up to 12 steps, towards 0.12 eV/Å. Atoms tagged 0 stayed where the potentials put them, and those tagged 2 moved as one body. The undoped stacks' and crystalline oxides' values were calculated beforehand in the DFT code, with the same PAW files. A threshold shift is the vacuum step of a blank, which is the same stack with a layer of HfO₂, less this stack's.", "check_against_measurements": "This method missed its check: for six elements, differences between mean shifts were 0.32 V off, where 0.25 was allowed and predicting no change gives 0.44. That supports a large change's direction, and not its size. The other quantities are unchecked. Measured with Al alone, in other stacks: +40 mV for each 10¹⁴/cm² (Suarez-Segovia et al., IEEE Electron Device Letters), and +0.12 V for 0.56 nm of its oxide (Zheng et al., IEEE Transactions on Electron Devices, 2022). No measured shift was compared for Zr.", "limits": "There is no silicon channel, gate metal or fixed charge, and the layer was put at the interface by hand. The potentials have no explicit long-range electrostatics. PET-MAD's energies favour large dipoles more than r²SCAN's do, so it probably exaggerates differences between layers. The slab's free faces can set its gap. The melt's height is fixed by an assumed volume for each oxide, which the added thickness mostly repeats.", "note": "This is one small glass. Its step scatters from glass to glass by 0.6 to 1.2 V, depending on the layer, so only the mean of many is a prediction. A state's shares are as the DFT code divides it among the atoms, and another division would give other shares.", "zero_of_the_shifts": "The blank only adds HfO₂ to HfO₂, which should shift nothing, yet its vacuum step lies 0.26 ± 0.05 V from that of the stack with no layer, for an unknown cause. So the zero of these shifts is unsure by about that much, and those from the blank were mostly more negative than the measured ones. This layer's mean shift is negative from the blank and positive from the stack with no layer, so the calculation doesn't show which way it moves a threshold.", "threshold_shift_of_all_cells_V": {"mean": -0.049, "standard_error": 0.066, "cells": 128, "mean_from_the_stack_with_no_layer": 0.216}, "r2SCAN": {"vacuum_step_hafnia_less_silica_eV": -1.427, "slab_gap_eV": 3.828, "highest_filled_state_shares": {"O": 0.95, "Si": 0.0, "Hf": 0.04, "Zr": 0.0, "Al": 0.0}, "lowest_empty_state_shares": {"O": 0.44, "Si": 0.0, "Hf": 0.44, "Zr": 0.12, "Al": 0.01}, "threshold_shift_V": -0.572, "largest_force_left_eV_per_angstrom": 0.115, "dopants": {"Al": {"effective_coordination_number": 3.87, "oxygen_bond_angstrom": 1.751, "share_of_its_oxygens_on_Si": 0.0, "share_of_its_oxygens_on_Hf": 0.62}, "Zr": {"effective_coordination_number": 4.77, "oxygen_bond_angstrom": 2.039, "share_of_its_oxygens_on_Si": 0.33, "share_of_its_oxygens_on_Hf": 0.46}}, "Si_O_Si_bridges": 43, "oxygens_on_one_Si": 10, "O_O_bonds": 0}, "HSE06_on_that_structure": {"vacuum_step_hafnia_less_silica_eV": -1.521, "slab_gap_eV": 4.844}, "structure_from_the_learned_potentials": {"cell_angstrom": [10.5, 10.5, 29.0], "elements": "O O O O Si O O Si O O O Si O O Si O O Si O O O O O O O O O O Si O Si O Si O O Si O Si O O O O Si O Si O O Si O O Si Si Si O O Si O O O O O Si Si O Si Si O Si Si Si O O O O O O O O O O O Hf Hf O Hf Hf O O O O O O O O O O O O O Hf O Hf O Hf O O O Hf O O O O Hf O O O O O Hf O Hf O Hf Hf Hf Hf Hf Hf Hf Hf O O O Hf Hf O O Hf O O O Hf O Hf O O Zr O O O O Zr O O O Zr O O O Al Zr O Zr O Al Zr O", "tags": "10111101010011110011001101001001100010001001010101010111000000010100100111211111222121211122212122222212121112221111221211211111212212222222111211111111111111111111111", "positions_angstrom": [[1.104, 2.014, 9.845], [8.316, 8.392, 5.516], [5.069, 3.808, 11.88], [1.855, 8.628, 14.422], [1.556, 2.182, 11.395], [3.194, 3.556, 16.284], [6.318, 6.711, 5.338], [4.328, 3.536, 10.439], [1.421, 1.264, 5.592], [6.517, 0.478, 10.396], [6.534, 1.057, 6.016], [5.37, 5.598, 6.029], [3.993, 10.372, 10.404], [4.289, 4.836, 9.497], [7.408, 9.874, 11.204], [8.07, 2.98, 12.463], [9.181, 1.003, 5.658], [1.27, 0.757, 8.888], [6.39, 8.909, 12.027], [9.669, 5.041, 12.328], [0.269, 9.429, 5.792], [5.67, 9.144, 5.824], [10.035, 7.517, 12.363], [3.396, 7.21, 9.561], [2.613, 5.385, 7.632], [7.477, 6.508, 12.023], [7.86, 4.992, 8.194], [8.038, 2.604, 7.374], [6.211, 7.398, 12.576], [3.978, 0.631, 5.792], [2.709, 4.539, 6.248], [9.238, 6.265, 10.051], [3.337, 7.162, 11.221], [3.137, 3.019, 6.546], [5.168, 0.045, 8.09], [8.206, 8.943, 8.416], [1.44, 9.927, 9.79], [0.126, 0.5, 6.175], [1.202, 4.577, 5.656], [2.591, 0.856, 7.962], [2.793, 3.285, 11.138], [9.595, 8.329, 7.838], [6.825, 8.054, 6.099], [4.805, 6.873, 11.868], [2.78, 1.459, 6.461], [4.8, 2.252, 9.604], [8.992, 4.563, 5.854], [9.087, 6.435, 11.672], [10.44, 6.802, 5.864], [0.118, 0.886, 15.013], [10.389, 5.257, 6.337], [2.545, 10.005, 10.99], [3.793, 6.082, 8.473], [8.402, 0.018, 12.275], [9.288, 3.694, 10.093], [6.423, 1.26, 16.245], [3.939, 5.173, 5.36], [8.042, 10.459, 7.851], [7.034, 8.044, 7.728], [0.086, 0.824, 7.787], [4.993, 6.322, 7.43], [9.786, 8.22, 6.222], [7.77, 4.099, 6.844], [8.149, 8.998, 10.024], [9.235, 4.966, 9.063], [5.133, 0.654, 9.592], [6.305, 4.276, 6.186], [5.329, 0.082, 6.467], [9.387, 3.552, 11.734], [7.97, 1.132, 6.739], [10.423, 5.112, 7.971], [2.355, 6.058, 11.904], [0.216, 2.687, 12.126], [6.79, 4.97, 17.685], [5.736, 7.146, 23.608], [9.822, 7.204, 19.935], [4.57, 3.822, 19.801], [4.82, 4.732, 14.354], [7.133, 7.051, 19.593], [4.58, 6.902, 19.85], [8.499, 1.894, 21.846], [1.779, 8.891, 23.234], [4.365, 0.142, 22.135], [7.123, 3.566, 19.847], [9.613, 3.644, 22.135], [6.086, 5.352, 19.54], [5.777, 5.389, 21.652], [7.491, 9.47, 18.765], [5.04, 0.135, 19.988], [7.688, 0.403, 15.72], [8.178, 7.14, 23.661], [2.926, 0.142, 23.659], [3.25, 5.392, 21.847], [4.042, 1.85, 18.399], [0.486, 7.144, 23.606], [9.736, 3.738, 19.99], [5.736, 3.642, 23.61], [0.529, 8.89, 21.65], [2.927, 3.642, 23.662], [1.778, 5.392, 23.234], [8.178, 0.141, 23.659], [7.031, 8.891, 23.236], [2.679, 8.573, 11.697], [1.779, 1.89, 23.235], [1.716, 3.738, 19.833], [0.527, 5.392, 21.648], [1.493, 2.319, 17.715], [3.502, 10.5, 17.666], [1.87, 5.444, 17.731], [3.25, 1.893, 21.846], [8.501, 8.891, 21.846], [8.498, 5.393, 21.844], [6.493, 6.174, 15.838], [2.171, 8.706, 17.507], [2.317, 0.411, 16.133], [4.457, 6.132, 16.776], [8.178, 3.643, 23.662], [5.777, 1.884, 21.653], [1.522, 2.34, 15.528], [0.526, 1.883, 21.65], [0.571, 5.462, 19.553], [9.679, 8.976, 14.766], [7.03, 1.89, 23.237], [5.888, 8.778, 19.572], [2.953, 3.515, 18.298], [8.432, 3.602, 18.3], [0.437, 1.852, 19.428], [8.573, 7.905, 18.309], [4.364, 3.643, 22.139], [5.715, 2.022, 19.468], [2.927, 7.141, 23.66], [5.778, 8.89, 21.652], [1.975, 0.188, 19.246], [9.615, 0.143, 22.133], [7.03, 5.392, 23.237], [3.25, 8.892, 21.845], [0.486, 3.644, 23.604], [4.365, 7.144, 22.136], [5.737, 0.143, 23.608], [0.486, 0.142, 23.606], [6.774, 2.103, 17.668], [0.815, 9.07, 19.49], [1.851, 7.185, 19.683], [9.615, 7.142, 22.133], [5.136, 0.378, 16.557], [6.184, 2.266, 14.959], [8.93, 0.125, 14.233], [4.582, 8.757, 18.067], [10.209, 8.98, 17.779], [6.116, 7.269, 14.169], [2.427, 5.668, 14.492], [6.546, 3.641, 13.651], [2.078, 0.743, 11.95], [9.724, 5.284, 17.923], [0.265, 3.814, 15.723], [3.246, 7.179, 18.2], [7.715, 7.389, 16.654], [7.509, 4.825, 14.837], [0.264, 6.769, 15.627], [3.625, 5.094, 15.636], [0.945, 7.069, 13.799], [9.456, 1.986, 18.128], [3.256, 4.47, 12.983], [10.015, 0.092, 20.074], [0.377, 5.316, 16.538], [0.826, 9.432, 15.906], [2.376, 2.926, 13.756]]}, "structure_after_r2SCAN": {"cell_angstrom": [10.5, 10.5, 29.0], "elements": "O O O O Si O O Si O O O Si O O Si O O Si O O O O O O O O O O Si O Si O Si O O Si O Si O O O O Si O Si O O Si O O Si Si Si O O Si O O O O O Si Si O Si Si O Si Si Si O O O O O O O O O O O Hf Hf O Hf Hf O O O O O O O O O O O O O Hf O Hf O Hf O O O Hf O O O O Hf O O O O O Hf O Hf O Hf Hf Hf Hf Hf Hf Hf Hf O O O Hf Hf O O Hf O O O Hf O Hf O O Zr O O O O Zr O O O Zr O O O Al Zr O Zr O Al Zr O", "tags": "10111101010011110011001101001001100010001001010101010111000000010100100111211111222121211122212122222212121112221111221211211111212212222222111211111111111111111111111", "positions_angstrom": [[1.14, 2.03, 9.838], [8.316, 8.392, 5.516], [5.14, 3.878, 11.789], [1.951, 8.988, 14.262], [1.62, 2.275, 11.375], [3.226, 3.935, 16.067], [6.318, 6.711, 5.338], [4.38, 3.568, 10.373], [1.421, 1.264, 5.592], [6.565, 0.587, 10.299], [6.534, 1.057, 6.016], [5.37, 5.598, 6.029], [4.029, 10.449, 10.417], [4.328, 4.904, 9.498], [7.447, 9.991, 11.114], [8.166, 2.982, 12.52], [9.181, 1.003, 5.658], [1.27, 0.757, 8.888], [6.391, 9.081, 11.938], [9.615, 5.124, 12.279], [0.269, 9.429, 5.792], [5.67, 9.144, 5.824], [10.057, 7.622, 12.237], [3.411, 7.31, 9.449], [2.613, 5.385, 7.632], [7.474, 6.653, 11.973], [7.86, 4.992, 8.194], [8.038, 2.604, 7.374], [6.202, 7.571, 12.463], [3.978, 0.631, 5.792], [2.709, 4.539, 6.248], [9.219, 6.294, 10.003], [3.361, 7.265, 11.09], [3.137, 3.019, 6.546], [5.168, 0.045, 8.09], [8.206, 8.943, 8.416], [1.46, 9.953, 9.818], [0.126, 0.5, 6.175], [1.202, 4.577, 5.656], [2.591, 0.856, 7.962], [2.849, 3.355, 11.036], [9.595, 8.329, 7.838], [6.825, 8.054, 6.099], [4.831, 6.987, 11.73], [2.78, 1.459, 6.461], [4.821, 2.305, 9.503], [8.992, 4.563, 5.854], [9.084, 6.527, 11.612], [10.44, 6.802, 5.864], [0.166, 1.267, 14.839], [10.389, 5.257, 6.337], [2.578, 10.092, 11.0], [3.793, 6.082, 8.473], [8.496, 0.172, 12.086], [9.278, 3.701, 10.09], [6.495, 1.557, 16.087], [3.939, 5.173, 5.36], [8.042, 10.459, 7.851], [7.034, 8.044, 7.728], [0.086, 0.824, 7.787], [4.993, 6.322, 7.43], [9.786, 8.22, 6.222], [7.77, 4.099, 6.844], [8.158, 9.011, 10.012], [9.235, 4.966, 9.063], [5.15, 0.709, 9.555], [6.305, 4.276, 6.186], [5.329, 0.082, 6.467], [9.42, 3.614, 11.725], [7.97, 1.132, 6.739], [10.423, 5.112, 7.971], [2.368, 6.128, 11.668], [0.273, 2.789, 12.09], [6.849, 5.321, 17.464], [5.757, 7.554, 23.344], [9.844, 7.625, 19.662], [4.593, 4.231, 19.546], [4.881, 5.0, 14.172], [7.154, 7.449, 19.298], [4.606, 7.299, 19.621], [8.519, 2.303, 21.582], [1.799, 9.3, 22.971], [4.386, 0.551, 21.872], [7.143, 3.969, 19.622], [9.633, 4.053, 21.871], [6.108, 5.748, 19.3], [5.797, 5.798, 21.388], [7.498, 9.885, 18.482], [5.045, 0.528, 19.71], [7.764, 0.722, 15.555], [8.198, 7.549, 23.397], [2.947, 0.551, 23.395], [3.27, 5.801, 21.583], [4.08, 2.255, 18.146], [0.506, 7.553, 23.343], [9.756, 4.131, 19.738], [5.757, 4.05, 23.346], [0.549, 9.299, 21.386], [2.947, 4.05, 23.399], [1.798, 5.8, 22.971], [8.198, 0.55, 23.395], [7.051, 9.3, 22.972], [2.702, 8.636, 11.678], [1.799, 2.298, 22.971], [1.744, 4.164, 19.596], [0.547, 5.801, 21.385], [1.546, 2.699, 17.506], [3.548, 10.874, 17.472], [1.888, 5.843, 17.482], [3.27, 2.302, 21.582], [8.521, 9.3, 21.582], [8.518, 5.802, 21.581], [6.57, 6.478, 15.676], [2.189, 9.103, 17.319], [2.395, 0.792, 15.925], [4.517, 6.46, 16.61], [8.198, 4.052, 23.398], [5.797, 2.293, 21.389], [1.555, 2.689, 15.359], [0.547, 2.292, 21.387], [0.599, 5.865, 19.297], [9.755, 9.386, 14.51], [7.05, 2.299, 22.973], [5.92, 9.178, 19.313], [2.989, 3.919, 18.076], [8.473, 3.982, 18.075], [0.462, 2.239, 19.181], [8.603, 8.334, 18.042], [4.384, 4.052, 21.875], [5.738, 2.42, 19.216], [2.947, 7.55, 23.396], [5.798, 9.298, 21.388], [2.007, 0.587, 19.041], [9.636, 0.552, 21.87], [7.05, 5.8, 22.973], [3.27, 9.301, 21.582], [0.507, 4.053, 23.341], [4.385, 7.553, 21.872], [5.757, 0.552, 23.344], [0.506, 0.551, 23.343], [6.836, 2.457, 17.466], [0.847, 9.464, 19.237], [1.88, 7.57, 19.455], [9.635, 7.551, 21.87], [5.214, 0.678, 16.408], [6.195, 2.563, 14.825], [8.978, 0.535, 14.023], [4.606, 9.103, 17.829], [10.238, 9.39, 17.519], [6.032, 7.527, 14.042], [2.527, 5.995, 14.263], [6.612, 3.898, 13.525], [2.124, 0.834, 11.952], [9.758, 5.662, 17.674], [0.331, 4.198, 15.477], [3.268, 7.559, 17.976], [7.805, 7.734, 16.389], [7.573, 5.122, 14.677], [0.323, 7.137, 15.387], [3.708, 5.454, 15.43], [1.073, 7.414, 13.605], [9.509, 2.382, 17.857], [3.322, 4.675, 12.822], [10.033, 0.485, 19.808], [0.406, 5.687, 16.301], [0.876, 9.834, 15.676], [2.422, 3.144, 13.557]]}, "run_times": ["melt and quench of 2 cells with the learned potential PET-MAD, 64 runs (167 atoms): 2,811 to 7,148 s each on 4 vCPUs (AMD EPYC, Intel Xeon).", "r²SCAN relaxation, 128 runs (167 atoms): 130 to 963 s each on 16 vCPUs (AMD EPYC, Intel Xeon).", "HSE06 single point, 4 runs (167 atoms): 444 to 1,041 s each on 16 vCPUs (AMD EPYC, Intel Xeon)."]}